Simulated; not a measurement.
{"formula": "Nd2AuP3", "space_group": "Pnma", "property": "band gap", "method": {"name": "HSE06, without phonons or spin–orbit coupling", "program": "our DFT code", "known_error": "In our tests HSE06 closed several narrow gaps, of up to 0.3 eV, and an optical one of 0.75 eV. A zero can also be false where the real crystal has a lower symmetry."}, "notes": ["The remaining notes are on the crystal's structure and ground state.", "A measured crystal that otherwise matches it is reported with a distortion to a lower symmetry, which the calculated one lacks.", "Nd is calculated as trivalent, with its 4f electrons held in the core, so their moment and levels are left out. Its PAW file is pslibrary's, regenerated with an added f projector that was set by agreement with VASP.", "The ground state's values with spin–orbit coupling are our DFT code's without it, plus the changes that VASP finds in r²SCAN, since our DFT code can't add it with our PAW files that hold 4f electrons in the core."], "structure": {"cell": {"a": 7.736, "b": 4.186, "c": 16.295}, "sites": [["Nd", "4c", 0.0938, 0.25, 0.2049], ["Nd", "4c", 0.234, 0.25, 0.4787], ["Au", "4c", 0.4988, 0.25, 0.8544], ["P", "4c", 0.0365, 0.25, 0.9052], ["P", "4c", 0.2024, 0.25, 0.7963], ["P", "4c", 0.3846, 0.25, 0.0903]], "relaxed_in": "r²SCAN", "starting_structure": "a measured one from the Crystallography Open Database"}, "values": {"band_gap_eV": 0.0}, "ground_state": {"method": "r²SCAN", "program": "our DFT code", "energy_above_hull_meV_per_atom": 54, "band_gap_eV": 0.0, "band_gap_with_spin_orbit_eV": 0.0, "magnetic_order_without_4f_moments": "none"}, "notes_on_the_results": {"notes": ["The remaining notes are on the crystal's structure and ground state.", "The crystal's relaxation began in space group P2_1/c with 24 atoms in the primitive cell, and ended within 0.03 Å of the higher symmetry of space group Pnma."]}, "run_times": {"this_property": ["Our DFT code, HSE06 single point with band energies (24 atoms, 30 k-points, bands at 5 k-points): 5.4 min on 32 vCPUs (AMD EPYC)."]}}